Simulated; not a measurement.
{"formula": "CuSbS2", "space_group": "Pnma", "property": "point defect", "of": {"defect": "Sb on Cu's site"}, "method": {"name": "HSE06 supercell at one k-point, with the atoms held where r²SCAN+rVV10 left them after a search in PBEsol, and corrected for its size", "program": "VASP 6.6.1, with our DFT code for the band gap and the permittivities, and pydefect 0.10.1 for the correction", "known_error": "This sort of defect wasn't checked systematically, but donors' levels deeper than 0.1 eV were 0.3 eV from measured ones on average, and anion vacancies' 0.5 eV."}, "notes": ["Charges from +4 to 0 were calculated, in a supercell of 64 atoms whose images lie 9.7 Å apart. There, at one mean-value k-point, away from Γ, VASP relaxed 17 defect structures with PBEsol, and then, with r²SCAN+rVV10, the best at each charge that the defect held. A relaxation stops, often at its first step in the second functional, once it is predicted to gain under 4 meV more in the first or 8 meV in the second, and that gain is counted. One that runs out of steps may have up to 50 meV left. The size correction (after Kumagai and Oba) uses a static permittivity of 15 to 38 by axis.", "VASP then ran HSE06 on three of the defect's structures and on the perfect cell, with the atoms held. Those are the states that were stable in r²SCAN or might become so, and the hybrid hasn't tested any other charge. The valence-band top is the perfect cell's highest level, moved by r²SCAN's step from its k-point to the true top, and the gap of 1.6 eV is HSE06's by our DFT code. These values leave out spin–orbit coupling, which hardly changes the ground state's gap.", "Only the nearest neighbours are listed, so longer bonds may be left out.", "The remaining notes are on the crystal's structure and ground state.", "r²SCAN+rVV10 puts Cu's and Ag's filled d levels too high, so such a compound's gap is typically 0.6 to 1.1 eV too narrow, and can close."], "caution": "Some of these results are doubtful; see the notes after them.", "values": {"host_band_gap_eV": 1.62, "stable_charges": [2, 0], "further_charges_may_be_stable": true, "transition_levels": [{"charges": "+2/0", "above_valence_band_eV": 0.84, "below_conduction_band_eV": 0.77}]}, "structure": {"cell": {"a": 6.045, "b": 3.772, "c": 14.41}, "sites": [["Cu", "4c", 0.2458, 0.25, 0.1736], ["Sb", "4c", 0.2738, 0.25, 0.9364], ["S", "4c", 0.1216, 0.25, 0.3224], ["S", "4c", 0.378, 0.25, 0.5986]], "relaxed_in": "r²SCAN+rVV10", "starting_structure": "a measured one from the Crystallography Open Database"}, "ground_state": {"method": "r²SCAN+rVV10", "program": "our DFT code", "energy_above_hull_meV_per_atom": 2, "magnetic_order": "none"}, "notes_on_the_results": {"notes": ["As the Fermi level rises through the gap, the defect's charge goes from +2 to 0. (+2/0) lies 0.84 eV above the valence-band top and 0.77 eV below the conduction-band bottom. It takes more than one electron at once (negative U), and there the charge +1 lies 0.13 eV higher. No negative state was found to be stable in the gap.", "Counting from the valence-band top, the study from r²SCAN+rVV10's energies, in the same gap, has (+2/0) at 1.02 eV.", "At a charge of +2, it has 4 S at 2.57 to 2.61 Å, where Cu had 4 S at 2.27 to 2.30 Å, and lies 0.3 Å off the site. At a charge of 0, it has 4 S at 2.54 to 2.66 Å, where Cu had 4 S at 2.27 to 2.30 Å, and lies 0.4 Å off the site.", "No run was made at a negative charge, since the search stops where PBEsol shows no level of the defect's own for more electrons, so such a state isn't ruled out.", "The remaining notes are on the crystal's structure and ground state.", "Learned potentials relaxed some other structures of this formula and put them higher, and DFT didn't calculate them, so one may still be lower."]}, "run_times": {"this_property": ["Our DFT code, r²SCAN single point, 2 runs (16 atoms): 13 s (30 k-points) and 25 s (120 k-points) on 4 vCPUs (Intel Xeon).", "Our DFT code, r²SCAN single point with band energies (16 atoms, 30 k-points, bands at 56 k-points): 8 s on 16 vCPUs (AMD EPYC).", "Our DFT code, r²SCAN single point with band energies, 5 runs (16 atoms): from 12 s (30 k-points, bands at 15 k-points) to 23 s (30 k-points, bands at 29 k-points) on 4 vCPUs, summing to 89 s.", "Our DFT code, HSE06 single point with band energies (16 atoms, 64 k-points, bands at 4 k-points): 4.4 min on 16 vCPUs (AMD EPYC).", "Our DFT code, r²SCAN DFPT Γ-point phonons, permittivity and Born charges with their ground state (16 atoms, 80 k-points, further k-points of its own for the field's response): 1.9 min on 16 vCPUs (AMD EPYC).", "pydefect, finite-size charge corrections, 15 runs: 2 to 3 s each on 4 vCPUs, summing to 38 s.", "Its runs, timed or not, include those on the perfect crystal, and the semilocal search for the defect's structures."]}}